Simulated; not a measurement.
{"formula": "C8H6Br4", "space_group": "P-1", "property": "relaxed structure and formation energy", "method": {"name": "r²SCAN+rVV10", "program": "dft", "known_error": "On molecular and organic crystals with hydrogen in our tests, none with a Hubbard U, it put 14 formation energies 0.1 eV per atom below their measured enthalpies, and made volumes 5% too small, on average. Its competing phases and elements may have used any of our builds. Put on one zero, their energies agreed within 0.13 meV per atom in nine of ten, but about one magnetic run in fifty ended in another state."}, "notes": ["The hull is built from a list of measured and predicted phases of these elements, in the same method. Most of those were relaxed by a learned potential and then loosely by DFT, which in a few left the potential's cell as it was.", "The formation energy leaves out zero-point energy, which matters with so much hydrogen.", "The cohesive energy is relative to free atoms, and not to free molecules.", "An organic compound can lie far above the hull and still keep, since its bonds change only over high barriers.", "A label such as C1 counts that element's sites, in the structure's order.", "The formation energy is relative to graphite, H₂ molecules and solid Br₂.", "Our list of phases has no other structure of this formula, so none was compared.", "In a crystal of molecules, the gap in r²SCAN+rVV10 was typically 35 to 45% narrower than by G₀W₀ in our tests."], "structure": {"cell": {"a": 4.272, "b": 7.339, "c": 8.697, "alpha": 72.47, "beta": 83.65, "gamma": 85.02}, "sites": [["C", "2i", 0.0084, 0.2078, 0.1458], ["C", "2i", 0.2606, 0.0995, 0.074], ["C", "2i", 0.3708, 0.1747, 0.9114], ["C", "2i", 0.3951, 0.9229, 0.1609], ["H", "2i", 0.1393, 0.882, 0.7557], ["H", "2i", 0.1325, 0.6951, 0.9444], ["H", "2i", 0.2688, 0.3109, 0.8416], ["Br", "2i", 0.1925, 0.3783, 0.2484], ["Br", "2i", 0.2559, 0.8096, 0.3812]], "relaxed_in": "r²SCAN+rVV10", "before_relaxation": {"source": "a measured one from the Crystallography Open Database", "space_group": "P-1", "cell": {"a": 4.354, "b": 7.368, "c": 8.714, "alpha": 72.48, "beta": 83.72, "gamma": 84.92}, "sites": [["C", "2i", 0.0122, 0.2055, 0.1477], ["C", "2i", 0.2632, 0.0977, 0.0745], ["C", "2i", 0.3691, 0.1739, 0.9119], ["C", "2i", 0.3985, 0.9229, 0.1603], ["H", "2i", 0.1187, 0.8852, 0.7694], ["H", "2i", 0.1202, 0.7175, 0.9368], ["H", "2i", 0.2813, 0.2927, 0.8504], ["Br", "2i", 0.1916, 0.3746, 0.2477], ["Br", "2i", 0.2645, 0.8087, 0.38]]}}, "values": {"formation_energy_eV_per_atom": -0.012, "energy_above_hull_meV_per_atom": 141, "cohesive_energy_eV_per_atom": 4.55, "band_gap_eV": 3.11, "gap_is_direct": false, "least_direct_gap_eV": 3.28, "density_g_per_cm3": 2.71, "volume_Å3_per_atom": 14.33, "magnetic_order": "none", "dimensions_of_bonding": 0, "is_polar": false, "nearest_neighbours_Å": {"C–H": 1.08, "C–C": 1.38, "C–Br": 1.89}, "neighbours": {"C1": "2 H at 1.09 Å (111° apart), 1 C at 1.48 Å and 1 Br at 1.99 Å (C–C–Br 111°)", "C2": "3 C (2 at 1.40 and 1 at 1.48 Å)", "C3": "1 H at 1.08 Å and 2 C at 1.38 and 1.40 Å (C–C–C 121°)", "C4": "2 C at 1.38 and 1.40 Å (121° apart) and 1 Br at 1.89 Å", "H1, H2 and H3": "1 C at 1.08 to 1.09 Å", "Br1 and Br2": "1 C at 1.89 to 1.99 Å"}, "lowest_mixture_of_other_formulas": [{"formula": "HBr", "space_group": "Cmc2_1", "share_of_atoms": 0.444, "formation_energy_eV_per_atom": -0.264, "structure_is_from": "the Materials Project"}, {"formula": "C", "share_of_atoms": 0.417}, {"formula": "CH4", "space_group": "I-43m", "share_of_atoms": 0.139, "formation_energy_eV_per_atom": -0.258, "structure_is_from": "the Materials Project"}], "energy_above_that_mixture_meV_per_atom": 141}, "measured": ["Measured at 100 K: a = 4.354 Å, b = 7.368 Å, c = 8.714 Å, α = 72.48°, β = 83.72° and γ = 84.92° (CrystEngComm, 2016; COD 7224800). The relaxed volume is 2.5% smaller. In the measured cell, the relaxed fractional coordinates put every atom but H within 0.04 Å of its measured place, and every H within 0.17 Å. A measured place of H is often rough, above all where it was found with X-rays, which hardly see H and put it too near the atom that it is bonded to.", "Measured: volume 14.70 Å³/atom (100 K, diffraction)."], "notes_on_the_results": {"notes": ["DFT reaches this structure both by itself and after a learned potential has taken the relaxation's first steps. No distortion of lower symmetry was looked for, except any that an order of spins or orbitals brings, so the crystal may be unstable against one.", "The strongest bonds, judged by their lengths, form separate C₈H₆Br₄ groups, and the shortest contact between those is C–H at 2.82 Å. Between atoms other than H it is C–C at 3.33 Å.", "No moments survive from a start with parallel spins.", "The band gap is indirect, from the zone-boundary point k = (0, 0.5, 0.5) to the zone-boundary point k = (0, 0, 0.5). The least direct gap lies at the zone-boundary point k = (0, 0, 0.5). Here k is in the reciprocal axes of the conventional cell."]}, "run_times": {"relaxation_and_ground_state": ["The learned potential PET-MAD, first guess at the structure, which DFT may not use (18 atoms): 18 s on 4 vCPUs (AMD EPYC).", "r²SCAN+rVV10 single point, 2 runs (18 atoms, 36 k-points, spin-polarised): 6 s each on 16 vCPUs (AMD EPYC).", "r²SCAN+rVV10 relaxation, 5 runs (18 atoms): from 6 s (36 k-points, 2 steps) to 17 s (36 k-points, 12 steps) on 16 vCPUs (AMD EPYC), summing to 52 s.", "r²SCAN+rVV10 single point with band energies, 3 runs (18 atoms, 36 k-points): from 5 s (bands at 30 k-points) to 8 s (bands at 133 k-points) on 16 vCPUs (AMD EPYC), summing to 19 s.", "Together these used 23 vCPU-minutes."]}}